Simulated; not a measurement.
{"conductor": "Al (fcc)", "boundary": "Σ85 (760)[001] symmetric tilt boundary", "disorientation_deg": 8.8, "series": ["The resistance of grain boundaries in Al (fcc): symmetric tilt about [001]", "The resistance of the Σ85 (760)[001] symmetric tilt boundary in cubic conductors"], "method": "Landauer transmission at zero bias between two semi-infinite perfect crystals, from plane-wave PAW DFT in our DFT code, in r²SCAN, PBEsol and LAK (the meta-GGA of Lebeda, Aschebrock and Kümmel), all on one structure. The junction's potential comes from a slab of 266 atoms, with about 15 Å or more of each crystal, k-points that span 38 Å or more, a Gaussian smearing of 0.1 eV and no search for lower electronic states. Each crystal's potential comes from a bulk run of its own. The plane waves fade out smoothly around 300 eV in r²SCAN, 300 eV in PBEsol and 570 eV in LAK. The conductance per area, G, is averaged over the electrons' energies at 300 K, with the atoms at rest, and is summed over 597 inequivalent k-points in r²SCAN, which the program refined. With G₁ and G₂ the perfect crystals' ballistic conductances, the specific resistance is 1/G − (1/G₁ + 1/G₂)/2, a formula that takes the arriving electrons' directions to be randomised. 1 fΩ m² is 10⁻¹⁵ Ω m². In r²SCAN, PBEsol and LAK we left out the program's second self-consistent run, at 300 K and on refined k-points.", "structure_found_by": "The clean boundary is flat, ordered and at 0 K. 6,702 trials on interatomic potentials, ranked by the learned potential PET-MAD, proposed its forms. r²SCAN relaxed the best in a periodic bicrystal, whose boundaries are about 16 Å apart, and this is the lowest that ended soundly, or the simplest that ties with it. It was then set between two perfect crystals at r²SCAN's lattice, which were held at the offset of that bicrystal's grains, and r²SCAN relaxed the 28 Å between them again, in a slab with about 7 Å or more of each.", "tests": "On 15 ordered grain boundaries in 11 conductors, 25 Å of each crystal in the slab changed the resistance by at most 0.5%. Relaxing a region about 10 Å thicker around each of those boundaries changed its resistance by at most 2%. As a second code, SIESTA with TBtrans repeated 200 of our smaller ordered boundaries in PBEsol, on the same structures and by the same formula. Of those, 95 had a guest, and 183 were drawn at random. It gave no result on 2 more. Our DFT code's whole resistance differed from SIESTA's by a median 1.3%, and by at most 20%.", "lab_check": "This method missed its lab check. As a share of what measured polycrystals show for each boundary crossed, which is itself uncertain by up to twofold, the median resistance of clean coincidence boundaries was about 90% in Al, 20% in Cu and 20% in Ni. Against less certain measurements it was about 50% in Au and 80% in Mo. Aluminium's coherent twin resisted 9 times as much as in its one measurement, in each of two programs. Earlier studies by this method missed too, as real boundaries in bulk metals resisted more than the calculated ones.", "results": {"r²SCAN": {"specific_resistance_fOhm_m2": 0.225, "conductance_per_fOhm_m2": 1.046, "perfect_crystal's_ballistic_conductance_per_fOhm_m2": 1.37, "percent_of_channels_reflected": 23.5, "program's_estimate_of_the_k_sum's_error_in_the_conductance_percent": 0.6}, "PBEsol": {"specific_resistance_fOhm_m2": 0.201, "conductance_per_fOhm_m2": 1.124, "perfect_crystal's_ballistic_conductance_per_fOhm_m2": 1.45, "percent_of_channels_reflected": 22.6, "program's_estimate_of_the_k_sum's_error_in_the_conductance_percent": 0.7}, "LAK": {"specific_resistance_fOhm_m2": 0.223, "conductance_per_fOhm_m2": 1.03, "perfect_crystal's_ballistic_conductance_per_fOhm_m2": 1.34, "percent_of_channels_reflected": 23.0, "program's_estimate_of_the_k_sum's_error_in_the_conductance_percent": 0.6}}, "range_across_methods_as_percent_of_their_mean": 10.7, "resistivity_that_one_such_boundary_across_a_line_every_10_nm_would_add_uOhm_cm": {"r²SCAN": 2.25, "PBEsol": 2.01, "LAK": 2.23}, "copper_calculated_likewise": {"boundary": "Σ85 (760)[001] symmetric tilt boundary", "specific_resistance_fOhm_m2": {"r²SCAN": 0.0456, "PBEsol": 0.0453, "LAK": 0.0469}, "this_boundary's_over_that": {"r²SCAN": 4.9, "PBEsol": 4.4, "LAK": 4.8}}, "the_boundary": {"about": "In r²SCAN, for the clean boundary in the periodic bicrystal. A bond joins atoms within 3.41 Å. An atom is disturbed if its neighbours lie, as a root mean square, over a tenth of the shortest bond from their places in either grain. The grains are distorted even in their middles, so the bicrystal's two boundaries interact. ", "lattice_constants_A": [3.995, 3.995, 3.995], "energy_J_m2": 0.378, "excess_volume_A3_per_A2": 0.17, "repeat's_area_A2": 73.6, "the_boundary's_plane_is": "a mirror", "disturbed_atoms_per_nm2": 8.2, "net_bonds_missing_per_nm2": 4.1, "shortest_distances_A": {"bicrystal": {"Al–Al": 2.54}, "bulk": {"Al–Al": 2.82}}}, "its_electrons": {"method": "r²SCAN", "percent_reflected_at_0.15_eV_below_the_Fermi_level_at_it_and_0.15_eV_above": [20, 24, 24]}, "structure": {"repeat_in_the_plane_A": [[3.9947, 0.0, 0.0], [1.9973, 18.4145, 0.0]], "lower_crystal": {"fills_the_heights_below_A": 1.603, "vectors_A": [[-3.9947, 0.0, 0.0], [1.9973, -18.4145, 0.0], [0.0, 2.8163, 0.2166]], "atoms_A": [["Al", 2.996, 9.207, 7.777]]}, "atoms_between_A": [["Al", 2.996, 4.011, 1.7], ["Al", 2.996, 6.833, 1.925], ["Al", 2.996, 9.655, 2.155], ["Al", 2.996, 12.462, 2.385], ["Al", 2.996, 15.266, 2.603], ["Al", 2.996, 18.072, 2.811], ["Al", 0.999, 2.477, 3.002], ["Al", 0.999, 5.308, 3.206], ["Al", 0.999, 8.14, 3.436], ["Al", 4.993, 10.955, 3.68], ["Al", 4.993, 13.757, 3.91], ["Al", 4.993, 16.556, 4.119], ["Al", 2.996, 0.954, 4.307], ["Al", 2.996, 3.782, 4.489], ["Al", 2.996, 6.624, 4.702], ["Al", 2.996, 9.451, 4.959], ["Al", 2.996, 12.251, 5.21], ["Al", 2.996, 15.041, 5.436], ["Al", 2.996, 17.845, 5.623], ["Al", 0.999, 2.253, 5.79], ["Al", 0.999, 5.095, 5.974], ["Al", 0.999, 7.943, 6.216], ["Al", 4.993, 10.755, 6.505], ["Al", 4.993, 13.537, 6.758], ["Al", 4.993, 16.33, 6.951], ["Al", 2.996, 0.728, 7.108], ["Al", 2.996, 3.566, 7.264], ["Al", 2.996, 6.419, 7.47], ["Al", 2.996, 9.259, 7.776], ["Al", 2.996, 12.044, 8.077], ["Al", 2.996, 14.822, 8.299], ["Al", 2.996, 17.618, 8.455], ["Al", 0.999, 2.029, 8.577], ["Al", 0.999, 4.883, 8.731], ["Al", 0.999, 7.748, 8.983], ["Al", 4.993, 10.559, 9.368], ["Al", 4.993, 13.326, 9.648], ["Al", 4.993, 16.104, 9.822], ["Al", 2.996, 0.504, 9.924], ["Al", 2.996, 3.344, 10.028], ["Al", 2.996, 6.214, 10.203], ["Al", 2.996, 9.077, 10.598], ["Al", 2.996, 11.837, 10.982], ["Al", 2.996, 14.593, 11.199], ["Al", 2.996, 17.402, 11.294], ["Al", 0.999, 1.814, 11.362], ["Al", 0.999, 4.663, 11.46], ["Al", 0.999, 7.553, 11.684], ["Al", 4.993, 10.351, 12.273], ["Al", 4.993, 13.078, 12.606], ["Al", 4.993, 15.894, 12.686], ["Al", 2.996, 0.311, 12.736], ["Al", 2.996, 3.142, 12.784], ["Al", 2.996, 6.001, 12.887], ["Al", 2.996, 8.889, 13.465], ["Al", 2.996, 11.543, 14.059], ["Al", 2.996, 14.393, 14.106], ["Al", 2.996, 17.242, 14.133], ["Al", 0.999, 1.662, 14.157], ["Al", 0.999, 4.476, 14.183], ["Al", 0.999, 7.304, 14.289], ["Al", 4.993, 9.904, 15.554], ["Al", 4.993, 12.898, 15.554], ["Al", 4.993, 15.788, 15.554], ["Al", 2.996, 0.224, 15.554], ["Al", 2.996, 5.873, 15.554], ["Al", 2.996, 3.053, 15.554], ["Al", 0.999, 7.304, 16.82], ["Al", 0.999, 4.476, 16.926], ["Al", 0.999, 1.662, 16.952], ["Al", 2.996, 17.242, 16.976], ["Al", 2.996, 14.393, 17.003], ["Al", 2.996, 11.543, 17.05], ["Al", 2.996, 8.889, 17.644], ["Al", 2.996, 6.001, 18.222], ["Al", 2.996, 3.142, 18.324], ["Al", 2.996, 0.311, 18.373], ["Al", 4.993, 15.894, 18.423], ["Al", 4.993, 13.078, 18.503], ["Al", 4.993, 10.351, 18.836], ["Al", 0.999, 7.553, 19.425], ["Al", 0.999, 4.663, 19.649], ["Al", 0.999, 1.814, 19.747], ["Al", 2.996, 17.402, 19.815], ["Al", 2.996, 14.593, 19.91], ["Al", 2.996, 11.837, 20.127], ["Al", 2.996, 9.077, 20.511], ["Al", 2.996, 6.214, 20.906], ["Al", 2.996, 3.344, 21.081], ["Al", 2.996, 0.504, 21.185], ["Al", 4.993, 16.104, 21.287], ["Al", 4.993, 13.326, 21.461], ["Al", 4.993, 10.559, 21.741], ["Al", 0.999, 7.748, 22.126], ["Al", 0.999, 4.883, 22.378], ["Al", 0.999, 2.029, 22.532], ["Al", 2.996, 17.618, 22.654], ["Al", 2.996, 14.822, 22.81], ["Al", 2.996, 12.044, 23.032], ["Al", 2.996, 9.259, 23.333], ["Al", 2.996, 6.419, 23.639], ["Al", 2.996, 3.566, 23.845], ["Al", 2.996, 0.728, 24.001], ["Al", 4.993, 16.33, 24.158], ["Al", 4.993, 13.537, 24.351], ["Al", 4.993, 10.755, 24.603], ["Al", 0.999, 7.943, 24.893], ["Al", 0.999, 5.095, 25.135], ["Al", 0.999, 2.253, 25.319], ["Al", 2.996, 17.845, 25.486], ["Al", 2.996, 15.041, 25.673], ["Al", 2.996, 12.251, 25.899], ["Al", 2.996, 9.451, 26.15], ["Al", 2.996, 6.624, 26.407], ["Al", 2.996, 3.782, 26.62], ["Al", 2.996, 0.954, 26.802], ["Al", 4.993, 16.556, 26.99], ["Al", 4.993, 13.757, 27.199], ["Al", 4.993, 10.955, 27.429], ["Al", 0.999, 8.14, 27.672], ["Al", 0.999, 5.308, 27.903], ["Al", 0.999, 2.477, 28.107], ["Al", 2.996, 18.072, 28.298], ["Al", 2.996, 15.266, 28.506], ["Al", 2.996, 12.462, 28.724], ["Al", 2.996, 9.655, 28.954], ["Al", 2.996, 6.833, 29.184], ["Al", 2.996, 4.011, 29.409]], "upper_crystal": {"fills_the_heights_above_A": 29.506, "vectors_A": [[3.9947, 0.0, 0.0], [-1.9973, 18.4145, 0.0], [0.0, -2.8163, 0.2166]], "atoms_A": [["Al", 2.996, 9.207, 23.332]]}}, "run_times": ["r²SCAN relaxation between two leads, in our DFT code (192 atoms): 47 s on 32 vCPUs (AMD EPYC).", "r²SCAN transmission in our DFT code (266 atoms): 1,745 s on 32 vCPUs (Intel Xeon).", "PBEsol transmission in our DFT code (266 atoms): 1,338 s on 32 vCPUs (AMD EPYC).", "LAK transmission in our DFT code (266 atoms): 3,200 s on 32 vCPUs (Intel Xeon)."]}